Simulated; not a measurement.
{"material": "Pd₂As on Si(110)", "family": "metallic compounds on silicon and germanium", "design": {"semiconductor": "Si", "face": "(110)", "contact": "Pd2As"}, "name": "Pd₂As on Si(110)", "semiconductor": "Si", "semiconductor_face": "(110)", "contact": "Pd2As", "contact_structure": "relaxed from COD 9012381", "contact_space_group": "Cmc2_1", "spin": "none, so any magnetic order is left out", "terminating_element": null, "segregated_element": null, "method": "Periodic cells of alternating semiconductor and contact, each with two interfaces and its own orientation of the contact, which takes the strain. The learned potential PET-MAD chose each cell's endings and arrangement. Our DFT code then relaxed all but the semiconductor's middle in r²SCAN (PAW, 480 eV). A barrier joins r²SCAN's Fermi level to the bulk's HSE06 band edges through the electrostatic potential in that middle, with spin–orbit coupling in the valence edge. It and the interface energy are means of the cell's two interfaces. The interface energy is against the bulk semiconductor and the strained contact, whose strain energy is the learned potential's, at the chemical potentials given, which are in the middle of any range that is left free, and against the pure element for any added atoms. That with no reservoir has each cell at the potentials that favour it least, of those that the two crystals allow. A relaxation has settled once its forces are under 0.12 eV/Å and the next step promises under 0.03 eV, or once they are under 0.35 eV/Å and two steps have gained under 0.03 eV.", "check_against_measurements": {"summary": "This method failed its comparison with measurements on such contacts. Against published barriers of 12 compound contacts on Si and Ge, half of them sputtered nitrides and most with one reading, it was 0.30 eV off (root mean square). The difference between two contacts was 0.36 eV off, which is worse than the 0.26 eV of predicting none, and had the right sign in only 7 of 18 pairs that differ by 0.2 eV or more. Three of the nitrides, including the worst miss, had an amorphous layer at the interface, which the calculation lacks, but it fails without them too. SiGe and interface energies are unchecked. So these values are this method's, and aren't known to be a real contact's.", "properties": {}}, "notes": ["arsenic's chemical potential is against its layers as r²SCAN relaxed them, which lie much further apart than in grey arsenic", "every interface is clean and at 0 K; the search lets the outer 3 to 4 Å of each crystal mix, which for a reactive metal can take up most or all of the contact, as that may be only 11 Å thick", "the search is short and can miss the lowest arrangement, and the barriers have no image lowering or band bending", "the k-mesh is shifted to leave out the zone's centre, so states at a band's very edge aren't sampled; a negative barrier means that the Fermi level lies in the band, and its size is rough", "VASP supplied the band edges' small steps from the k-mesh to the true extrema, and the spin–orbit shift"], "caution": "Some of these results are doubtful; see the notes after them.", "electron_barrier_eV": 0.63, "hole_barrier_eV": 0.49, "hse06_band_gap_eV": 1.12, "interface_energy_J_per_m2": -0.2, "interface_energy_with_no_reservoir_J_per_m2": 0.26, "values_are": "means over the cells", "cells_without_a_result": 0, "barrier_standard_error_eV": 0.1, "barrier_standard_error_is": "from the 0.14 eV by which such a contact's cells usually scatter", "chemical_potentials_against_the_elements_eV": {"Si": 0.0, "Pd": -0.28, "As": -0.57}, "cells": [{"contact_face": "(010)", "contact_strains_percent": [0.3, -6.4], "area_angstrom2": 104.6, "formula": "As30Pd83Si129", "electron_barrier_eV": 0.63, "hole_barrier_eV": 0.49, "interface_energy_J_per_m2": -0.34, "depth_of_the_deepest_atom_whose_bonding_differs_from_the_bulks_angstrom": 3.8, "k_mesh": [4, 2, 1], "largest_force_eV_per_angstrom": 0.08, "relaxation_settled": true, "thickest_mixed_layer_angstrom": 4.6, "contact_atoms": 113, "contact_atoms_over_3.6_angstrom_from_the_semiconductors": 56, "structure_from_the_learned_potential": {"lattice_angstrom": [[-7.693, 5.44, 0.0], [-3.846, -10.879, 0.0], [-0.559, 6.618, 40.935]], "species": ["Pd", "Pd", "Pd", "Pd", "As", "As", "As", "As", "As", "Pd", "Pd", "Pd", "Si", "Pd", "Si", "Pd", "Si", "Si", "Pd", "Pd", "Si", "Pd", "Pd", "Si", "Pd", "Pd", "Pd", "Si", "Si", "Si", "Pd", "Pd", "Pd", "Si", "Pd", "Pd", "Si", "Si", "Pd", "Si", "Si", "Si", "Si", "Si", "Si", "Si", "Si", "Si", "Si", "Si", "Si", "Si", "Si", "Si", "Si", "Si", "Si", "Si", "Si", "Si", "Si", "Si", "Si", "Si", "Si", "Si", "Si", "Si", "Si", "Si", "Si", "Si", "Si", "Si", "Si", "Si", "Si", "Si", "Si", "Si", "Si", "Si", "Si", "Si", "Si", "Si", "Si", "Si", "Si", "Si", "Si", "Si", "Si", "Si", "Si", "Si", "Si", "Si", "Si", "Si", "Si", "Si", "Si", "Si", "Si", "Si", "Si", "Si", "Si", "Si", "Si", "Si", "Si", "Si", "Si", "Si", "Si", "Si", "Si", "Si", "Si", "Si", "Si", "Si", "Si", "Si", "Si", "Si", "Si", "Si", "Si", "Si", "Si", "Si", "Si", "Si", "Si", "Si", "Si", "Si", "Si", "Si", "Si", "Si", "Si", "Si", "Si", "Pd", "Pd", "Pd", "Pd", "Si", "Pd", "Si", "Pd", "Si", "Pd", "Pd", "Pd", "Si", "Si", "Pd", "Pd", "Pd", "Pd", "Si", "Pd", "Si", "As", "Si", "Pd", "Pd", "Pd", "Pd", "Pd", "As", "As", "Pd", "As", "As", "Si", "Pd", "Pd", "Pd", "Pd", "Pd", "Pd", "As", "As", "As", "As", "As", "Pd", "Pd", "Pd", "Pd", "Pd", "Pd", "Pd", "Pd", "Pd", "Pd", "Pd", "Pd", "Pd", "Pd", "Pd", "As", "As", "As", "As", "As", "As", "As", "As", "As", "As", "Pd", "Pd", "Pd", "Pd", "Pd", "Pd", "Pd", "Pd", "Pd", "Pd", "Pd", "Pd", "Pd", "Pd", "Pd", "As", "As", "As", "As", "As", "Pd", "Pd", "Pd", "Pd", "Pd"], "cartesian_positions_angstrom": [[-3.268, 0.857, -15.528], [-2.658, -2.706, -15.402], [-8.59, -6.084, -15.364], [-9.399, -3.496, -14.782], [-3.325, -6.584, -15.901], [-5.317, 2.381, -15.071], [-10.958, -5.444, -15.195], [-4.686, -4.048, -14.826], [-5.226, -0.855, -14.918], [-5.101, -8.066, -14.607], [-8.914, -0.802, -14.22], [-8.31, 3.676, -13.714], [-2.962, -0.971, -13.695], [-6.602, -3.028, -13.512], [-9.226, 1.473, -13.615], [-6.7, 1.01, -13.574], [-8.041, -4.928, -13.225], [-2.401, 1.301, -13.2], [-5.404, -5.651, -12.955], [-7.704, -7.4, -13.117], [-3.204, -7.401, -13.327], [-3.824, -9.866, -12.932], [-9.0, -2.829, -11.962], [-7.512, -0.83, -12.171], [-4.952, -1.07, -12.274], [-2.682, -5.386, -11.998], [-2.689, -2.6, -11.766], [-4.932, -3.531, -11.766], [-5.785, 2.819, -11.804], [-8.024, 4.374, -11.497], [-7.919, 1.831, -11.314], [-9.486, -5.571, -11.249], [-3.807, 1.464, -11.224], [-6.361, -7.184, -11.161], [-3.992, -7.619, -11.022], [-6.622, -2.03, -10.295], [-10.035, -3.571, -9.895], [-4.64, -0.485, -9.948], [-2.218, -0.509, -9.989], [-7.58, -5.762, -9.766], [-11.403, -5.441, -9.429], [-2.068, -4.019, -9.725], [-5.506, -9.091, -9.741], [-3.818, -5.604, -9.633], [-5.773, -4.274, -9.601], [-5.857, 1.581, -9.639], [-7.709, 0.064, -9.638], [-7.662, 4.041, -7.588], [-9.609, -2.711, -7.72], [-5.733, -2.756, -7.754], [-1.934, -2.712, -7.751], [-3.84, -1.32, -7.803], [-7.675, -6.792, -7.668], [-5.73, 2.741, -7.625], [-7.676, -1.38, -7.74], [-3.809, -6.775, -7.601], [-5.737, -8.113, -7.626], [-5.77, -4.069, -5.766], [-5.763, 1.333, -5.757], [-1.917, -4.059, -5.787], [-5.777, -9.528, -5.764], [-9.606, -4.079, -5.79], [-3.846, -0.015, -5.811], [-7.686, -5.427, -5.766], [-0.002, 0.018, -5.732], [-3.835, -5.396, -5.729], [-7.696, -0.005, -5.79], [-3.846, -1.36, -3.846], [-7.693, -6.8, -3.846], [-7.693, 4.08, -3.846], [-3.846, -6.8, -3.846], [-7.693, -1.36, -3.846], [-5.77, -8.159, -3.846], [-5.77, -2.72, -3.846], [-9.616, -2.72, -3.846], [-1.923, -2.72, -3.846], [-5.77, 2.72, -3.846], [-5.77, -9.519, -1.923], [-5.77, -4.08, -1.923], [-9.616, -4.08, -1.923], [-1.923, -4.08, -1.923], [-5.77, 1.36, -1.923], [-3.846, -5.44, -1.923], [-3.846, 0.0, -1.923], [-7.693, 0.0, -1.923], [0.0, 0.0, -1.923], [-7.693, -5.44, -1.923], [-3.846, -6.8, 0.0], [-3.846, -1.36, 0.0], [-7.693, -1.36, 0.0], [-7.693, 4.08, 0.0], [-7.693, -6.8, 0.0], [-1.923, -2.72, 0.0], [-5.77, -8.159, 0.0], [-5.77, 2.72, 0.0], [-9.616, -2.72, 0.0], [-5.77, -2.72, 0.0], [-1.923, -4.08, 1.923], [-5.77, -9.519, 1.923], [-5.77, 1.36, 1.923], [-9.616, -4.08, 1.923], [-5.77, -4.08, 1.923], [0.0, 0.0, 1.923], [-3.846, -5.44, 1.923], [-7.693, -5.44, 1.923], [-7.693, 0.0, 1.923], [-3.846, 0.0, 1.923], [-7.693, 4.08, 3.846], [-3.846, -6.8, 3.846], [-7.693, -6.8, 3.846], [-7.693, -1.36, 3.846], [-3.846, -1.36, 3.846], [-9.616, -2.72, 3.846], [-1.923, -2.72, 3.846], [-5.77, -2.72, 3.846], [-5.77, 2.72, 3.846], [-5.77, -8.159, 3.846], [-9.619, -4.075, 5.778], [-1.92, -4.086, 5.76], [-5.791, -4.067, 5.803], [-5.773, 1.329, 5.75], [-5.765, -9.524, 5.754], [-7.692, -0.013, 5.768], [0.006, -0.012, 5.763], [-3.846, -0.002, 5.772], [-7.714, -5.443, 5.822], [-3.86, -5.406, 5.748], [-5.775, -8.1, 7.621], [-7.668, 3.995, 7.632], [-3.833, -1.374, 7.694], [-9.614, -2.65, 7.65], [-7.764, -6.875, 7.726], [-3.842, -6.735, 7.669], [-5.78, 2.593, 7.718], [-7.681, -1.292, 7.746], [-1.934, -2.753, 7.697], [-5.765, -2.716, 7.75], [-1.935, 1.315, 9.428], [-0.011, 0.023, 9.423], [-3.857, -0.12, 9.69], [-7.745, 0.124, 9.694], [-5.73, 1.415, 9.808], [-3.667, -5.589, 9.73], [-9.916, -3.652, 9.742], [-1.979, -3.897, 9.758], [-5.436, -3.862, 9.817], [-7.951, -6.382, 10.046], [-7.742, -4.041, 10.686], [-2.904, -2.088, 11.201], [-5.762, -5.907, 11.15], [-7.768, 2.185, 11.504], [-8.011, -1.609, 11.259], [-9.983, -5.615, 11.309], [-5.148, -8.193, 11.271], [-2.917, -7.38, 11.279], [-0.788, -0.948, 11.618], [-2.858, 0.736, 11.712], [-4.922, 2.764, 11.642], [-5.725, -2.463, 11.676], [-4.443, -0.779, 12.715], [-7.716, -5.754, 12.614], [-1.679, -4.156, 13.632], [-6.816, -0.22, 13.123], [-4.188, -9.72, 12.922], [-7.875, -3.276, 13.401], [-9.353, -1.103, 13.298], [-6.313, -7.646, 13.339], [-6.435, 2.19, 13.537], [-3.982, -3.496, 13.275], [-9.698, -4.806, 13.717], [-2.123, -1.094, 13.777], [-4.404, 1.026, 14.232], [-8.818, -6.952, 14.519], [-10.384, -2.693, 14.731], [-3.981, -5.931, 13.427], [-1.842, 1.21, 14.897], [-8.185, 2.962, 15.143], [-5.05, -1.962, 14.959], [-5.72, -6.02, 15.222], [-7.904, -0.376, 15.339], [-6.663, -3.752, 15.316], [-7.293, 5.273, 15.415], [-8.425, -2.457, 16.602], [-1.566, -4.215, 16.646], [-7.752, -5.242, 16.904], [-2.342, -0.793, 16.564], [-3.352, 2.564, 16.468], [-10.021, -4.185, 17.366], [-2.921, -6.414, 16.975], [-5.38, 3.704, 17.068], [-3.622, -2.859, 16.931], [-4.505, 0.39, 16.781], [-4.69, -9.255, 17.105], [-5.318, -6.607, 17.624], [-7.641, 3.431, 17.637], [-5.918, -3.186, 17.544], [-6.704, -0.367, 17.431], [-8.325, -3.571, 19.262], [-9.034, -0.492, 18.904], [-7.81, -6.852, 19.215], [-2.288, -2.388, 18.956], [-2.867, 0.8, 18.816], [-3.255, -7.93, 19.173], [-3.862, -4.637, 18.926], [-10.318, -5.498, 19.496], [-4.768, -1.261, 19.218], [-5.558, 1.78, 18.804], [-5.661, -8.076, 19.795], [-6.287, -4.923, 19.353], [-1.093, -0.512, 20.02], [-7.063, -1.622, 19.92], [-7.927, 1.639, 19.482], [-9.77, -3.784, 21.428], [-2.909, -5.957, 20.954], [-5.322, 4.003, 21.424], [-3.721, -2.69, 21.138], [-4.453, 0.671, 20.788], [-2.248, 1.028, 21.674], [-6.74, -6.931, 21.856], [-1.263, -2.543, 21.518], [-7.407, -3.246, 21.947], [-8.253, -0.189, 21.641], [-4.082, -7.877, 21.908], [-5.045, -4.741, 21.537], [-7.451, 5.23, 22.227], [-5.55, -1.138, 21.967], [-6.383, 1.847, 21.641], [-9.437, -2.016, 23.463], [-2.765, -4.468, 23.094], [-8.751, -5.33, 23.452], [-3.002, -1.291, 23.223], [-4.241, 2.025, 23.526], [-5.719, -8.368, 23.735], [-6.327, -5.111, 23.659], [-0.97, -0.737, 24.496], [-7.051, -1.456, 23.9], [-8.129, 1.646, 23.487], [-3.708, -9.405, 24.583], [-4.26, -6.448, 24.49], [-6.584, 3.467, 24.279], [-5.051, -3.042, 24.025], [-6.385, 0.721, 24.915]]}, "structure_relaxed_in_r2scan": {"lattice_angstrom": [[-7.693, 5.44, 0.0], [-3.846, -10.879, 0.0], [-0.559, 6.606, 40.937]], "species": ["Pd", "Pd", "Pd", "Pd", "As", "As", "As", "As", "As", "Pd", "Pd", "Pd", "Si", "Pd", "Si", "Pd", "Si", "Si", "Pd", "Pd", "Si", "Pd", "Pd", "Si", "Pd", "Pd", "Pd", "Si", "Si", "Si", "Pd", "Pd", "Pd", "Si", "Pd", "Pd", "Si", "Si", "Pd", "Si", "Si", "Si", "Si", "Si", "Si", "Si", "Si", "Si", "Si", "Si", "Si", "Si", "Si", "Si", "Si", "Si", "Si", "Si", "Si", "Si", "Si", "Si", "Si", "Si", "Si", "Si", "Si", "Si", "Si", "Si", "Si", "Si", "Si", "Si", "Si", "Si", "Si", "Si", "Si", "Si", "Si", "Si", "Si", "Si", "Si", "Si", "Si", "Si", "Si", "Si", "Si", "Si", "Si", "Si", "Si", "Si", "Si", "Si", "Si", "Si", "Si", "Si", "Si", "Si", "Si", "Si", "Si", "Si", "Si", "Si", "Si", "Si", "Si", "Si", "Si", "Si", "Si", "Si", "Si", "Si", "Si", "Si", "Si", "Si", "Si", "Si", "Si", "Si", "Si", "Si", "Si", "Si", "Si", "Si", "Si", "Si", "Si", "Si", "Si", "Si", "Si", "Si", "Si", "Si", "Si", "Si", "Si", "Pd", "Pd", "Pd", "Pd", "Si", "Pd", "Si", "Pd", "Si", "Pd", "Pd", "Pd", "Si", "Si", "Pd", "Pd", "Pd", "Pd", "Si", "Pd", "Si", "As", "Si", "Pd", "Pd", "Pd", "Pd", "Pd", "As", "As", "Pd", "As", "As", "Si", "Pd", "Pd", "Pd", "Pd", "Pd", "Pd", "As", "As", "As", "As", "As", "Pd", "Pd", "Pd", "Pd", "Pd", "Pd", "Pd", "Pd", "Pd", "Pd", "Pd", "Pd", "Pd", "Pd", "Pd", "As", "As", "As", "As", "As", "As", "As", "As", "As", "As", "Pd", "Pd", "Pd", "Pd", "Pd", "Pd", "Pd", "Pd", "Pd", "Pd", "Pd", "Pd", "Pd", "Pd", "Pd", "As", "As", "As", "As", "As", "Pd", "Pd", "Pd", "Pd", "Pd"], "cartesian_positions_angstrom": [[-3.235, 0.92, -15.436], [-2.638, -2.72, -15.365], [-8.469, -6.014, -15.262], [-9.335, -3.478, -14.696], [-3.245, -6.542, -15.894], [-5.412, 2.448, -15.145], [-10.868, -5.469, -15.228], [-4.77, -3.933, -14.893], [-5.238, -0.902, -14.893], [-5.004, -8.091, -14.625], [-8.836, -0.783, -14.149], [-8.294, 3.673, -13.708], [-2.972, -0.966, -13.703], [-6.631, -2.976, -13.442], [-9.2, 1.475, -13.579], [-6.665, 1.02, -13.572], [-8.048, -4.947, -13.097], [-2.297, 1.268, -13.144], [-5.617, -5.622, -13.008], [-7.621, -7.64, -13.281], [-3.14, -7.36, -13.368], [-3.771, -9.887, -12.947], [-9.014, -2.751, -11.907], [-7.415, -0.834, -12.142], [-4.9, -1.09, -12.216], [-2.933, -5.282, -12.083], [-2.629, -2.608, -11.764], [-4.914, -3.579, -11.75], [-5.678, 2.906, -11.793], [-7.937, 4.388, -11.509], [-7.807, 1.895, -11.304], [-9.515, -5.488, -11.188], [-3.776, 1.507, -11.174], [-6.418, -7.166, -11.228], [-4.029, -7.595, -11.106], [-6.586, -2.038, -10.244], [-10.13, -3.522, -9.871], [-4.588, -0.458, -9.907], [-2.159, -0.452, -10.126], [-7.576, -5.731, -9.788], [-11.427, -5.444, -9.404], [-2.06, -4.073, -9.756], [-5.447, -9.06, -9.756], [-3.835, -5.621, -9.645], [-5.77, -4.28, -9.562], [-5.853, 1.572, -9.642], [-7.723, 0.06, -9.662], [-7.664, 4.021, -7.586], [-9.634, -2.703, -7.706], [-5.75, -2.77, -7.705], [-1.943, -2.725, -7.785], [-3.866, -1.345, -7.78], [-7.679, -6.778, -7.683], [-5.723, 2.729, -7.626], [-7.691, -1.378, -7.745], [-3.827, -6.763, -7.588], [-5.739, -8.113, -7.635], [-5.788, -4.085, -5.745], [-5.761, 1.33, -5.755], [-1.92, -4.05, -5.802], [-5.781, -9.528, -5.77], [-9.617, -4.082, -5.787], [-3.846, -0.02, -5.805], [-7.702, -5.436, -5.764], [-0.009, 0.007, -5.736], [-3.838, -5.387, -5.72], [-7.698, -0.003, -5.793], [-3.846, -1.36, -3.846], [-7.693, -6.8, -3.846], [-7.693, 4.08, -3.846], [-3.846, -6.8, -3.846], [-7.693, -1.36, -3.846], [-5.77, -8.159, -3.846], [-5.77, -2.72, -3.846], [-9.616, -2.72, -3.846], [-1.923, -2.72, -3.846], [-5.77, 2.72, -3.846], [-5.77, -9.519, -1.923], [-5.77, -4.08, -1.923], [-9.616, -4.08, -1.923], [-1.923, -4.08, -1.923], [-5.77, 1.36, -1.923], [-3.846, -5.44, -1.923], [-3.846, 0.0, -1.923], [-7.693, 0.0, -1.923], [0.0, 0.0, -1.923], [-7.693, -5.44, -1.923], [-3.846, -6.8, 0.0], [-3.846, -1.36, 0.0], [-7.693, -1.36, 0.0], [-7.693, 4.08, 0.0], [-7.693, -6.8, 0.0], [-1.923, -2.72, 0.0], [-5.77, -8.159, 0.0], [-5.77, 2.72, 0.0], [-9.616, -2.72, 0.0], [-5.77, -2.72, 0.0], [-1.923, -4.08, 1.923], [-5.77, -9.519, 1.923], [-5.77, 1.36, 1.923], [-9.616, -4.08, 1.923], [-5.77, -4.08, 1.923], [0.0, 0.0, 1.923], [-3.846, -5.44, 1.923], [-7.693, -5.44, 1.923], [-7.693, 0.0, 1.923], [-3.846, 0.0, 1.923], [-7.693, 4.08, 3.846], [-3.846, -6.8, 3.846], [-7.693, -6.8, 3.846], [-7.693, -1.36, 3.846], [-3.846, -1.36, 3.846], [-9.616, -2.72, 3.846], [-1.923, -2.72, 3.846], [-5.77, -2.72, 3.846], [-5.77, 2.72, 3.846], [-5.77, -8.159, 3.846], [-9.623, -4.079, 5.767], [-1.93, -4.083, 5.761], [-5.797, -4.064, 5.795], [-5.777, 1.333, 5.752], [-5.776, -9.519, 5.762], [-7.696, -0.004, 5.764], [-0.006, -0.009, 5.761], [-3.853, -0.003, 5.774], [-7.716, -5.437, 5.814], [-3.868, -5.403, 5.744], [-5.793, -8.076, 7.622], [-7.69, 3.986, 7.619], [-3.841, -1.378, 7.696], [-9.623, -2.638, 7.622], [-7.782, -6.844, 7.736], [-3.854, -6.728, 7.665], [-5.79, 2.608, 7.713], [-7.691, -1.279, 7.742], [-1.95, -2.77, 7.709], [-5.781, -2.712, 7.745], [-1.944, 1.334, 9.419], [-0.022, 0.056, 9.358], [-3.862, -0.045, 9.646], [-7.747, 0.124, 9.705], [-5.745, 1.433, 9.789], [-3.68, -5.598, 9.726], [-9.922, -3.635, 9.698], [-1.992, -3.914, 9.773], [-5.465, -3.874, 9.801], [-7.965, -6.326, 10.055], [-7.736, -3.993, 10.686], [-2.87, -2.068, 11.186], [-5.75, -5.855, 11.214], [-7.762, 2.25, 11.438], [-7.975, -1.607, 11.294], [-10.015, -5.52, 11.261], [-5.178, -8.173, 11.287], [-2.963, -7.388, 11.242], [-0.81, -0.891, 11.548], [-2.918, 0.751, 11.71], [-4.979, 2.837, 11.651], [-5.692, -2.53, 11.736], [-4.431, -0.802, 12.747], [-7.746, -5.811, 12.586], [-1.625, -4.267, 13.571], [-6.773, -0.228, 13.136], [-4.234, -9.7, 12.925], [-7.852, -3.321, 13.448], [-9.372, -1.195, 13.258], [-6.313, -7.681, 13.364], [-6.441, 2.168, 13.51], [-3.892, -3.459, 13.273], [-9.722, -4.821, 13.647], [-2.165, -1.114, 13.776], [-4.424, 1.019, 14.276], [-8.841, -6.962, 14.484], [-10.416, -2.75, 14.743], [-3.955, -5.934, 13.445], [-1.852, 1.189, 14.951], [-8.171, 2.946, 15.088], [-4.993, -1.99, 14.971], [-5.689, -6.107, 15.272], [-7.895, -0.352, 15.314], [-6.511, -3.842, 15.282], [-7.318, 5.277, 15.357], [-8.253, -2.505, 16.371], [-1.427, -4.192, 16.69], [-7.747, -5.229, 16.899], [-2.383, -0.835, 16.577], [-3.329, 2.576, 16.515], [-9.97, -4.083, 17.246], [-2.894, -6.364, 17.007], [-5.378, 3.742, 17.036], [-3.561, -2.943, 16.981], [-4.516, 0.376, 16.828], [-4.651, -9.272, 17.131], [-5.281, -6.578, 17.69], [-7.629, 3.489, 17.592], [-5.869, -3.259, 17.514], [-6.722, -0.403, 17.451], [-8.291, -3.506, 19.105], [-9.056, -0.455, 18.942], [-7.778, -6.822, 19.25], [-2.198, -2.378, 18.99], [-2.798, 0.782, 18.826], [-3.254, -7.937, 19.221], [-3.911, -4.552, 19.08], [-10.29, -5.45, 19.352], [-4.711, -1.317, 19.156], [-5.516, 1.824, 18.744], [-5.658, -8.064, 19.809], [-6.31, -4.878, 19.574], [-1.017, -0.513, 20.035], [-7.035, -1.582, 19.879], [-7.869, 1.656, 19.442], [-9.759, -3.734, 21.264], [-2.897, -5.965, 20.956], [-5.28, 3.976, 21.496], [-3.65, -2.696, 21.164], [-4.426, 0.653, 20.735], [-2.216, 0.991, 21.68], [-6.724, -6.842, 21.912], [-1.207, -2.545, 21.592], [-7.392, -3.351, 21.805], [-8.233, -0.231, 21.666], [-4.063, -7.878, 21.952], [-4.955, -4.72, 21.701], [-7.333, 5.298, 22.152], [-5.51, -1.194, 21.911], [-6.365, 1.811, 21.578], [-9.367, -2.17, 23.445], [-2.692, -4.489, 23.212], [-8.73, -5.301, 23.582], [-2.973, -1.297, 23.243], [-4.23, 2.057, 23.433], [-5.737, -8.366, 23.745], [-6.327, -5.073, 23.803], [-0.947, -0.722, 24.467], [-7.014, -1.506, 23.852], [-8.069, 1.532, 23.492], [-3.681, -9.389, 24.539], [-4.233, -6.49, 24.489], [-6.613, 3.413, 24.088], [-4.999, -3.027, 24.037], [-6.262, 0.686, 24.89]]}}, {"contact_face": "(001)", "contact_strains_percent": [-2.5, -6.1], "area_angstrom2": 104.6, "formula": "As32Pd84Si140", "electron_barrier_eV": 0.62, "hole_barrier_eV": 0.5, "interface_energy_J_per_m2": -0.07, "depth_of_the_deepest_atom_whose_bonding_differs_from_the_bulks_angstrom": 3.8, "k_mesh": [4, 2, 1], "largest_force_eV_per_angstrom": 0.057, "relaxation_settled": true, "thickest_mixed_layer_angstrom": 4.2, "contact_atoms": 116, "contact_atoms_over_3.6_angstrom_from_the_semiconductors": 66, "structure_from_the_learned_potential": {"lattice_angstrom": [[-7.693, 5.44, 0.0], [-3.846, -10.879, 0.0], [0.547, 3.172, 43.446]], "species": ["As", "As", "As", "As", "As", "As", "As", "As", "Pd", "Pd", "Pd", "Pd", "Pd", "Pd", "Si", "Pd", "Si", "Pd", "Pd", "Si", "Pd", "Pd", "Si", "Si", "Si", "Si", "Pd", "Pd", "Pd", "Si", "Si", "Pd", "Pd", "Si", "Pd", "Pd", "Si", "Si", "Si", "Si", "Si", "Si", "Si", "Si", "Si", "Si", "Si", "Si", "Si", "Si", "Si", "Si", "Si", "Si", "Si", "Si", "Si", "Si", "Si", "Si", "Si", "Si", "Si", "Si", "Si", "Si", "Si", "Si", "Si", "Si", "Si", "Si", "Si", "Si", "Si", "Si", "Si", "Si", "Si", "Si", "Si", "Si", "Si", "Si", "Si", "Si", "Si", "Si", "Si", "Si", "Si", "Si", "Si", "Si", "Si", "Si", "Si", "Si", "Si", "Si", "Si", "Si", "Si", "Si", "Si", "Si", "Si", "Si", "Si", "Si", "Si", "Si", "Si", "Si", "Si", "Si", "Si", "Si", "Si", "Si", "Si", "Si", "Si", "Si", "Si", "Si", "Si", "Si", "Si", "Si", "Si", "Si", "Si", "Si", "Si", "Si", "Si", "Si", "Si", "Si", "Si", "Si", "Si", "Si", "Si", "Si", "Si", "Si", "Si", "Si", "Si", "Si", "Si", "Si", "Si", "Si", "Pd", "Pd", "Si", "Pd", "Si", "Pd", "Si", "Pd", "Si", "Si", "Pd", "Si", "Pd", "Pd", "Si", "Pd", "Pd", "Pd", "Si", "Si", "Pd", "Pd", "Pd", "Pd", "Pd", "Pd", "Si", "Pd", "As", "As", "As", "As", "As", "As", "As", "As", "Pd", "Pd", "Pd", "Pd", "Pd", "Pd", "Pd", "Pd", "Pd", "Pd", "Pd", "Pd", "Pd", "Pd", "Pd", "Pd", "As", "As", "As", "As", "As", "As", "As", "As", "Pd", "Pd", "Pd", "Pd", "Pd", "Pd", "Pd", "Pd", "Pd", "Pd", "Pd", "Pd", "Pd", "Pd", "Pd", "Pd", "As", "As", "As", "As", "As", "As", "As", "As", "Pd", "Pd", "Pd", "Pd", "Pd", "Pd", "Pd", "Pd", "Pd", "Pd", "Pd", "Pd", "Pd", "Pd", "Pd", "Pd"], "cartesian_positions_angstrom": [[-8.205, 3.167, -17.718], [-9.254, -6.455, -17.693], [-3.391, -3.7, -17.604], [-6.159, -4.786, -17.586], [-4.637, -8.61, -17.504], [-3.795, 0.948, -17.357], [-9.376, -1.546, -17.257], [-6.938, -0.489, -17.308], [-6.006, 2.007, -16.794], [-4.084, -6.215, -16.65], [-6.879, -2.704, -15.817], [-6.459, -8.046, -15.861], [-1.593, -1.278, -15.688], [-11.087, -4.61, -15.793], [-8.772, -4.105, -15.328], [-4.382, -1.425, -15.393], [-2.907, -3.304, -15.231], [-8.932, -6.576, -15.157], [-6.253, -5.296, -14.952], [-2.835, 0.621, -14.892], [-6.72, -0.019, -14.824], [-9.989, -2.085, -14.662], [-4.661, -6.986, -14.396], [-6.172, 2.218, -14.324], [-7.442, 4.365, -14.241], [-5.248, -3.311, -13.989], [-8.598, 1.884, -13.893], [-3.336, -5.051, -13.49], [-4.98, -9.198, -13.62], [-8.625, -0.461, -13.469], [-4.694, -0.063, -13.443], [-7.712, -3.168, -13.264], [-4.018, 2.268, -13.325], [-7.824, -5.636, -13.212], [-10.054, -4.686, -13.148], [-1.718, -1.051, -12.862], [-2.35, -3.173, -11.924], [-3.75, -6.718, -11.657], [-7.302, 4.506, -11.692], [-5.831, -2.678, -11.63], [-3.931, -1.292, -11.569], [-5.713, 2.748, -11.566], [-9.689, -2.905, -11.518], [-5.643, -8.177, -11.578], [-7.854, -1.379, -11.447], [-7.572, -6.885, -11.305], [-1.956, -4.038, -9.72], [-5.736, -4.068, -9.694], [-5.779, 1.356, -9.672], [-3.827, -5.45, -9.643], [-3.83, 0.028, -9.629], [-1.874, 1.36, -9.641], [-7.733, 0.042, -9.597], [-7.652, 5.446, -9.565], [-9.601, -4.08, -9.51], [-7.659, -5.398, -9.505], [-1.938, -2.71, -7.75], [-5.76, -2.703, -7.744], [-5.759, 2.71, -7.718], [-5.751, -8.169, -7.697], [-3.846, -6.786, -7.697], [-3.844, -1.334, -7.708], [-7.684, -1.332, -7.682], [-7.69, 4.049, -7.696], [-9.606, -2.683, -7.644], [-7.672, -6.812, -7.649], [-5.768, -4.061, -5.794], [-5.759, 1.364, -5.778], [-1.926, -4.071, -5.798], [-5.76, -9.524, -5.771], [-9.614, -4.081, -5.758], [-3.84, 0.002, -5.768], [-7.687, -5.432, -5.751], [0.003, -0.01, -5.776], [-3.852, -5.429, -5.773], [-7.686, 0.016, -5.76], [-3.846, -1.36, -3.846], [-7.693, -6.8, -3.846], [-7.693, 4.08, -3.846], [-3.846, -6.8, -3.846], [-7.693, -1.36, -3.846], [-5.77, -8.159, -3.846], [-5.77, -2.72, -3.846], [-9.616, -2.72, -3.846], [-1.923, -2.72, -3.846], [-5.77, 2.72, -3.846], [-5.77, -9.519, -1.923], [-5.77, -4.08, -1.923], [-9.616, -4.08, -1.923], [-1.923, -4.08, -1.923], [-5.77, 1.36, -1.923], [-3.846, -5.44, -1.923], [-3.846, 0.0, -1.923], [-7.693, 0.0, -1.923], [0.0, 0.0, -1.923], [-7.693, -5.44, -1.923], [-3.846, -6.8, 0.0], [-3.846, -1.36, 0.0], [-7.693, -1.36, 0.0], [-7.693, 4.08, 0.0], [-7.693, -6.8, 0.0], [-1.923, -2.72, 0.0], [-5.77, -8.159, 0.0], [-5.77, 2.72, 0.0], [-9.616, -2.72, 0.0], [-5.77, -2.72, 0.0], [-1.923, -4.08, 1.923], [-5.77, -9.519, 1.923], [-5.77, 1.36, 1.923], [-9.616, -4.08, 1.923], [-5.77, -4.08, 1.923], [0.0, 0.0, 1.923], [-3.846, -5.44, 1.923], [-7.693, -5.44, 1.923], [-7.693, 0.0, 1.923], [-3.846, 0.0, 1.923], [-7.693, 4.08, 3.846], [-3.846, -6.8, 3.846], [-7.693, -6.8, 3.846], [-7.693, -1.36, 3.846], [-3.846, -1.36, 3.846], [-9.616, -2.72, 3.846], [-1.923, -2.72, 3.846], [-5.77, -2.72, 3.846], [-5.77, 2.72, 3.846], [-5.77, -8.159, 3.846], [-9.632, -4.087, 5.768], [-1.905, -4.086, 5.786], [-5.76, -4.073, 5.788], [-5.772, 1.373, 5.78], [-5.792, -9.538, 5.749], [-7.682, -0.015, 5.789], [-0.021, -0.005, 5.762], [-3.865, -0.013, 5.778], [-7.7, -5.414, 5.772], [-3.834, -5.426, 5.741], [-3.834, -6.848, 7.595], [-5.8, -8.089, 7.59], [-7.69, -1.431, 7.679], [-7.732, 4.057, 7.693], [-3.859, -1.355, 7.721], [-5.769, 2.745, 7.708], [-5.757, -2.754, 7.753], [-9.606, -2.773, 7.716], [-7.713, -6.738, 7.717], [-1.964, -2.737, 7.756], [-3.937, -10.693, 9.472], [-3.909, -5.532, 9.504], [-5.882, -9.273, 9.591], [-7.634, -0.084, 9.596], [-5.772, 1.345, 9.588], [-3.784, 0.037, 9.63], [-1.946, -4.278, 9.663], [-9.57, -4.084, 9.707], [-5.71, -4.045, 9.752], [-7.571, -5.728, 9.854], [-1.323, -2.033, 10.235], [-7.617, -3.648, 11.221], [-4.006, -6.949, 11.36], [-6.37, -7.59, 11.339], [-7.272, 4.559, 11.528], [-6.561, 2.291, 11.592], [-7.172, -1.198, 11.626], [-5.183, -2.638, 11.752], [-4.721, -9.445, 11.804], [-3.518, -0.903, 11.791], [-9.49, -0.276, 11.967], [-2.844, -3.337, 11.842], [-10.154, -3.141, 11.919], [-8.755, -6.163, 11.979], [-4.418, 2.31, 12.583], [-4.715, -5.16, 12.785], [-1.192, -1.922, 13.039], [-5.56, 0.028, 13.043], [-7.932, 1.106, 13.3], [-6.974, -4.635, 13.337], [-2.653, 0.766, 13.254], [-11.03, -5.227, 13.652], [-7.905, -2.268, 13.668], [-4.487, -7.903, 13.753], [-2.577, -4.008, 14.144], [-7.217, -6.953, 14.16], [-10.009, -3.157, 14.439], [-6.167, 2.698, 14.293], [-4.005, -5.835, 15.074], [-9.217, -5.921, 15.377], [-0.737, -1.276, 15.47], [-6.779, -3.945, 15.766], [-3.703, -2.294, 15.55], [-8.161, -0.165, 15.461], [-5.147, 0.774, 15.588], [-6.049, -8.531, 15.683], [-3.822, -9.463, 16.19], [-2.788, 0.001, 16.197], [-6.092, -1.527, 15.984], [-8.866, -2.449, 16.355], [-2.44, -5.17, 16.819], [-5.741, -6.233, 16.738], [-4.5, 3.018, 16.697], [-7.247, 1.768, 16.755], [-6.872, 4.492, 17.397], [-2.047, -2.376, 17.421], [-4.797, -3.634, 17.361], [-8.205, -4.963, 17.487], [-4.973, 0.533, 18.118], [-7.767, -0.62, 18.204], [-3.38, -7.525, 18.156], [-6.057, -8.847, 18.192], [-3.78, -9.914, 18.924], [-2.816, -0.463, 18.96], [-5.672, -1.815, 18.903], [-8.756, -2.872, 18.933], [-6.03, 2.734, 18.94], [-8.97, 1.417, 19.089], [-4.173, -5.357, 19.092], [-7.087, -6.647, 19.085], [-3.538, -2.946, 19.826], [-6.38, -4.3, 19.722], [-9.408, -5.832, 19.877], [-8.257, 3.788, 19.804], [-5.023, -7.34, 20.45], [-4.078, 2.228, 20.406], [-6.883, 0.91, 20.394], [-9.794, -0.63, 20.32], [-4.551, -0.58, 20.864], [-7.304, -1.919, 20.81], [-10.281, -3.366, 20.886], [-1.641, 0.771, 20.77], [-6.327, 3.225, 21.862], [-1.566, -3.549, 21.717], [-4.311, -4.905, 21.782], [-7.238, -6.187, 21.716], [-3.749, -2.452, 22.437], [-6.566, -3.828, 22.37], [-9.5, -5.29, 22.441], [-0.867, -1.154, 22.344], [-5.233, 1.112, 22.636], [-8.237, -0.258, 22.422], [-3.373, -7.118, 22.591], [-6.27, -8.391, 22.573], [-4.097, -9.606, 23.204], [-2.993, 0.048, 23.203], [-6.059, -1.24, 23.346], [-8.662, -2.542, 23.25], [-2.411, -5.125, 24.06], [-5.433, -6.451, 24.056], [-4.464, 3.147, 23.978], [-7.34, 1.455, 23.945], [-7.03, 4.334, 24.375], [-1.987, -2.326, 24.357], [-4.977, -3.643, 24.34], [-7.746, -4.975, 24.276], [-4.919, 0.7, 25.283], [-8.054, -0.821, 25.728], [-3.139, -7.719, 25.068], [-6.108, -8.957, 25.269]]}, "structure_relaxed_in_r2scan": {"lattice_angstrom": [[-7.693, 5.44, 0.0], [-3.846, -10.879, 0.0], [0.583, 3.281, 43.431]], "species": ["As", "As", "As", "As", "As", "As", "As", "As", "Pd", "Pd", "Pd", "Pd", "Pd", "Pd", "Si", "Pd", "Si", "Pd", "Pd", "Si", "Pd", "Pd", "Si", "Si", "Si", "Si", "Pd", "Pd", "Pd", "Si", "Si", "Pd", "Pd", "Si", "Pd", "Pd", "Si", "Si", "Si", "Si", "Si", "Si", "Si", "Si", "Si", "Si", "Si", "Si", "Si", "Si", "Si", "Si", "Si", "Si", "Si", "Si", "Si", "Si", "Si", "Si", "Si", "Si", "Si", "Si", "Si", "Si", "Si", "Si", "Si", "Si", "Si", "Si", "Si", "Si", "Si", "Si", "Si", "Si", "Si", "Si", "Si", "Si", "Si", "Si", "Si", "Si", "Si", "Si", "Si", "Si", "Si", "Si", "Si", "Si", "Si", "Si", "Si", "Si", "Si", "Si", "Si", "Si", "Si", "Si", "Si", "Si", "Si", "Si", "Si", "Si", "Si", "Si", "Si", "Si", "Si", "Si", "Si", "Si", "Si", "Si", "Si", "Si", "Si", "Si", "Si", "Si", "Si", "Si", "Si", "Si", "Si", "Si", "Si", "Si", "Si", "Si", "Si", "Si", "Si", "Si", "Si", "Si", "Si", "Si", "Si", "Si", "Si", "Si", "Si", "Si", "Si", "Si", "Si", "Si", "Si", "Si", "Pd", "Pd", "Si", "Pd", "Si", "Pd", "Si", "Pd", "Si", "Si", "Pd", "Si", "Pd", "Pd", "Si", "Pd", "Pd", "Pd", "Si", "Si", "Pd", "Pd", "Pd", "Pd", "Pd", "Pd", "Si", "Pd", "As", "As", "As", "As", "As", "As", "As", "As", "Pd", "Pd", "Pd", "Pd", "Pd", "Pd", "Pd", "Pd", "Pd", "Pd", "Pd", "Pd", "Pd", "Pd", "Pd", "Pd", "As", "As", "As", "As", "As", "As", "As", "As", "Pd", "Pd", "Pd", "Pd", "Pd", "Pd", "Pd", "Pd", "Pd", "Pd", "Pd", "Pd", "Pd", "Pd", "Pd", "Pd", "As", "As", "As", "As", "As", "As", "As", "As", "Pd", "Pd", "Pd", "Pd", "Pd", "Pd", "Pd", "Pd", "Pd", "Pd", "Pd", "Pd", "Pd", "Pd", "Pd", "Pd"], "cartesian_positions_angstrom": [[-8.182, 3.214, -17.689], [-9.318, -6.574, -17.702], [-3.462, -3.831, -17.509], [-6.11, -4.866, -17.578], [-4.73, -8.673, -17.523], [-3.771, 0.885, -17.306], [-9.38, -1.684, -17.268], [-6.763, -0.479, -17.346], [-6.034, 1.95, -16.828], [-4.133, -6.38, -16.719], [-6.995, -2.709, -15.827], [-6.521, -8.024, -15.864], [-1.701, -1.29, -15.657], [-11.206, -4.572, -15.758], [-8.893, -4.076, -15.302], [-4.479, -1.398, -15.416], [-3.026, -3.307, -15.185], [-9.022, -6.589, -15.182], [-6.299, -5.316, -14.983], [-2.901, 0.632, -14.882], [-6.8, -0.03, -14.831], [-10.06, -2.034, -14.657], [-4.689, -6.948, -14.374], [-6.225, 2.199, -14.354], [-7.521, 4.371, -14.26], [-5.322, -3.327, -13.993], [-8.653, 1.893, -13.921], [-3.335, -5.059, -13.399], [-5.064, -9.177, -13.612], [-8.658, -0.447, -13.412], [-4.783, -0.054, -13.447], [-7.817, -3.185, -13.261], [-4.078, 2.267, -13.291], [-7.876, -5.623, -13.257], [-10.152, -4.734, -13.134], [-1.78, -1.103, -12.834], [-2.416, -3.202, -11.887], [-3.746, -6.703, -11.601], [-7.365, 4.426, -11.682], [-5.836, -2.696, -11.673], [-3.957, -1.271, -11.576], [-5.725, 2.742, -11.516], [-9.706, -2.882, -11.508], [-5.647, -8.13, -11.568], [-7.866, -1.393, -11.42], [-7.588, -6.869, -11.34], [-1.942, -4.032, -9.691], [-5.747, -4.061, -9.714], [-5.775, 1.352, -9.63], [-3.83, -5.436, -9.614], [-3.832, 0.028, -9.632], [-1.876, 1.36, -9.663], [-7.726, 0.033, -9.583], [-7.683, 5.405, -9.566], [-9.633, -4.107, -9.54], [-7.676, -5.398, -9.52], [-1.944, -2.708, -7.732], [-5.771, -2.7, -7.757], [-5.77, 2.726, -7.7], [-5.755, -8.172, -7.713], [-3.853, -6.786, -7.684], [-3.85, -1.331, -7.709], [-7.697, -1.341, -7.68], [-7.704, 4.055, -7.672], [-9.619, -2.7, -7.664], [-7.675, -6.812, -7.66], [-5.766, -4.055, -5.803], [-5.772, 1.361, -5.776], [-1.938, -4.072, -5.794], [-5.768, -9.52, -5.777], [-9.614, -4.08, -5.762], [-3.85, 0.003, -5.767], [-7.683, -5.432, -5.756], [0.0, -0.0, -5.765], [-3.856, -5.434, -5.762], [-7.701, 0.01, -5.758], [-3.846, -1.36, -3.846], [-7.693, -6.8, -3.846], [-7.693, 4.08, -3.846], [-3.846, -6.8, -3.846], [-7.693, -1.36, -3.846], [-5.77, -8.159, -3.846], [-5.77, -2.72, -3.846], [-9.616, -2.72, -3.846], [-1.923, -2.72, -3.846], [-5.77, 2.72, -3.846], [-5.77, -9.519, -1.923], [-5.77, -4.08, -1.923], [-9.616, -4.08, -1.923], [-1.923, -4.08, -1.923], [-5.77, 1.36, -1.923], [-3.846, -5.44, -1.923], [-3.846, 0.0, -1.923], [-7.693, 0.0, -1.923], [0.0, 0.0, -1.923], [-7.693, -5.44, -1.923], [-3.846, -6.8, 0.0], [-3.846, -1.36, 0.0], [-7.693, -1.36, 0.0], [-7.693, 4.08, 0.0], [-7.693, -6.8, 0.0], [-1.923, -2.72, 0.0], [-5.77, -8.159, 0.0], [-5.77, 2.72, 0.0], [-9.616, -2.72, 0.0], [-5.77, -2.72, 0.0], [-1.923, -4.08, 1.923], [-5.77, -9.519, 1.923], [-5.77, 1.36, 1.923], [-9.616, -4.08, 1.923], [-5.77, -4.08, 1.923], [0.0, 0.0, 1.923], [-3.846, -5.44, 1.923], [-7.693, -5.44, 1.923], [-7.693, 0.0, 1.923], [-3.846, 0.0, 1.923], [-7.693, 4.08, 3.846], [-3.846, -6.8, 3.846], [-7.693, -6.8, 3.846], [-7.693, -1.36, 3.846], [-3.846, -1.36, 3.846], [-9.616, -2.72, 3.846], [-1.923, -2.72, 3.846], [-5.77, -2.72, 3.846], [-5.77, 2.72, 3.846], [-5.77, -8.159, 3.846], [-9.626, -4.092, 5.756], [-1.901, -4.082, 5.796], [-5.753, -4.077, 5.78], [-5.771, 1.381, 5.79], [-5.793, -9.541, 5.741], [-7.679, -0.012, 5.787], [-0.014, -0.001, 5.76], [-3.868, -0.007, 5.775], [-7.695, -5.411, 5.769], [-3.824, -5.424, 5.736], [-3.829, -6.861, 7.576], [-5.816, -8.074, 7.564], [-7.685, -1.452, 7.66], [-7.721, 4.078, 7.689], [-3.844, -1.348, 7.715], [-5.766, 2.746, 7.731], [-5.738, -2.753, 7.733], [-9.6, -2.8, 7.712], [-7.724, -6.712, 7.724], [-1.945, -2.73, 7.758], [-3.985, -10.666, 9.476], [-3.885, -5.532, 9.476], [-5.905, -9.25, 9.552], [-7.612, -0.099, 9.56], [-5.766, 1.343, 9.612], [-3.785, 0.047, 9.617], [-1.913, -4.3, 9.665], [-9.64, -4.051, 9.752], [-5.651, -4.024, 9.734], [-7.381, -5.807, 9.891], [-1.4, -2.048, 10.259], [-7.642, -3.648, 11.09], [-4.023, -6.875, 11.391], [-6.35, -7.668, 11.362], [-7.317, 4.573, 11.526], [-6.593, 2.307, 11.614], [-7.185, -1.16, 11.631], [-5.202, -2.622, 11.739], [-4.634, -9.448, 11.824], [-3.505, -0.905, 11.773], [-9.497, -0.222, 11.934], [-2.876, -3.342, 11.878], [-10.139, -3.055, 11.946], [-8.739, -6.16, 11.898], [-4.455, 2.352, 12.587], [-4.662, -5.14, 12.863], [-1.235, -1.845, 13.031], [-5.494, 0.072, 13.022], [-7.882, 0.981, 13.29], [-6.964, -4.657, 13.19], [-2.656, 0.833, 13.203], [-10.984, -5.241, 13.668], [-7.858, -2.399, 13.61], [-4.475, -7.869, 13.787], [-2.492, -3.99, 14.142], [-7.214, -6.895, 14.138], [-9.996, -3.162, 14.467], [-6.179, 2.654, 14.31], [-3.917, -5.81, 15.179], [-9.221, -5.935, 15.423], [-0.673, -1.468, 15.506], [-6.683, -4.022, 15.679], [-3.673, -2.277, 15.504], [-8.034, -0.152, 15.481], [-5.097, 0.74, 15.599], [-6.079, -8.532, 15.652], [-3.835, -9.443, 16.164], [-2.718, -0.002, 16.136], [-6.052, -1.605, 15.926], [-8.775, -2.447, 16.312], [-2.313, -5.123, 16.837], [-5.686, -6.265, 16.796], [-4.488, 3.008, 16.716], [-7.274, 1.864, 16.786], [-6.832, 4.567, 17.454], [-2.102, -2.329, 17.456], [-4.746, -3.676, 17.359], [-8.135, -4.934, 17.453], [-5.028, 0.543, 18.12], [-7.681, -0.601, 18.186], [-3.333, -7.462, 18.099], [-6.003, -8.819, 18.167], [-3.75, -9.846, 18.923], [-2.825, -0.38, 18.939], [-5.648, -1.878, 18.93], [-8.704, -2.867, 18.918], [-6.053, 2.789, 19.032], [-8.917, 1.45, 19.079], [-4.135, -5.341, 19.156], [-7.077, -6.662, 19.084], [-3.465, -2.964, 19.845], [-6.404, -4.32, 19.693], [-9.332, -5.747, 19.891], [-8.278, 3.809, 19.794], [-4.99, -7.348, 20.438], [-4.049, 2.18, 20.369], [-6.86, 0.849, 20.422], [-9.714, -0.592, 20.31], [-4.531, -0.605, 20.834], [-7.275, -1.932, 20.85], [-10.261, -3.32, 20.869], [-1.607, 0.797, 20.758], [-6.302, 3.199, 21.826], [-1.476, -3.551, 21.769], [-4.262, -4.929, 21.783], [-7.223, -6.272, 21.727], [-3.708, -2.425, 22.432], [-6.567, -3.881, 22.325], [-9.487, -5.251, 22.448], [-0.838, -1.11, 22.338], [-5.226, 1.109, 22.635], [-8.201, -0.269, 22.53], [-3.34, -7.109, 22.571], [-6.271, -8.422, 22.614], [-4.059, -9.528, 23.179], [-2.999, 0.066, 23.167], [-6.0, -1.197, 23.331], [-8.657, -2.574, 23.219], [-2.412, -4.968, 24.114], [-5.443, -6.45, 24.046], [-4.477, 3.222, 24.031], [-7.327, 1.547, 24.044], [-7.028, 4.434, 24.379], [-1.939, -2.24, 24.369], [-4.996, -3.623, 24.271], [-7.71, -4.957, 24.273], [-4.87, 0.784, 25.312], [-8.055, -0.872, 25.738], [-3.093, -7.554, 25.061], [-6.117, -8.943, 25.301]]}}], "notes_on_the_results": {"notes": ["in all of its cells the two crystals have mixed, so the interface isn't abrupt: the barrier there is that of the mixed layer found, and not of the contact's own crystal and face, and the interface energy includes the heat of that reaction, as far as this thin cell and short search let it go", "the search could add or remove atoms at the chemical potentials given, as if from a reservoir, and the interface energy includes what that gained; had the two crystals been their only source, with pure elements left over, the same cells would give 0.26 J/m², or less if those elements reacted in turn"]}, "run_times": ["structure search with the learned potential PET-MAD, 2 runs (242 to 256 atoms): 1,102 to 1,758 s each on 16 vCPUs (AMD EPYC, Intel Xeon).", "r²SCAN relaxation in our DFT code (242 atoms): 1,201 s on 16 vCPUs (Intel Xeon).", "r²SCAN single point in our DFT code (242 atoms): 619 s on 60 vCPUs (Intel Xeon).", "r²SCAN relaxation in our DFT code (256 atoms): 1,401 s on 60 vCPUs (AMD EPYC).", "r²SCAN single point in our DFT code (256 atoms): 396 s on 60 vCPUs (AMD EPYC)."]}